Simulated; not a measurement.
{"property": "migration barrier of a dopant or an impurity", "host": "Al", "host_structure": "fcc", "guest": "O", "defect": "interstitial O", "definition": "The highest point of the lowest path that was found on which the guest can travel without end in at least one direction, counted from the defect's lowest form (a form is a relaxed local minimum). As for diffusion in equilibrium, the path needn't pass through that form, though a guest that starts there has to get out of it first. The guest may take a host atom's site while that atom stays beside it (within 3.3 Å for the lowest form, unless the path has a lower one, and about 4.7 Å on the way). It leaves out the energy to form the defect, and any trapping at others.", "method": "Plane-wave PAW DFT in our DFT code, on the host's r²SCAN lattice, with the supercell fixed and all atoms free. Forms were relaxed from many starts and joined by climbing-image elastic bands, in r²SCAN at 420 eV, in 108 sites with 3×3×3 k-points. In all it took 8 relaxations and 6 bands in r²SCAN. r²SCAN's barrier is from single points on the deciding structures, at 520 eV with 6×6×6 k-points. It has no spin polarisation. There is no zero-point, thermal, spin–orbit or added dispersion term.", "known_errors": "r²SCAN missed 13 measured barriers of H, C, N and O in elemental metals by 0.18 eV on average (at worst 0.60 too high). No compound was checked. The search can miss a lower form or path. A second one, with other random starts and twice the effort, moved 3 of 97 barriers by over 0.1 eV. VASP, on the same structures, came within 0.02 eV of 18 r²SCAN barriers of closed-shell defects in hosts with a gap, on average, and 0.11 at worst.", "migration_barrier_eV": {"r2SCAN": 1.23}, "r2SCAN_barrier_is_for_travel": "in all three dimensions", "directions": {"about": "These are r²SCAN's as relaxed, and those by extent count from form A. Directions and planes are in the conventional cell, and stand for their equivalents, which together may span more dimensions than one path does. All but the lowest had a lighter search, and so are upper bounds.", "r2SCAN_barriers_by_extent_of_travel_eV": {"in all three dimensions": 1.22}}, "path": {"about": "Structures and energies here are r²SCAN's as relaxed, before the final single points, and energies count from form A. A letter stands for all of a form's copies by symmetry, and a hop may be taken either way. Up to five of the lowest forms are listed, with those on the path. Other atoms than those named may lie well off their sites.", "forms": {"A": {"r2SCAN_energy_eV": 0.0, "is": "O between the sites. Nearest to the guest are 4 Al at 1.87 Å."}}, "hops": [{"hop": 1, "between": ["A", "A"], "largest_moves": "O by 2.0 Å", "r2SCAN_energies_along_it_eV": [0.0, 0.32, 0.93, 1.22, 0.95, 0.29, 0.0], "is_the_highest": true}], "a_sequence_of_hops_that_repeats": [1], "at_the_highest_saddle": "Nearest to the guest are 2 Al at 1.80 Å and 2 Al at 2.08 Å."}, "r2SCAN_as_relaxed_by_sites_in_the_supercell_eV": {"108": 1.22}, "structures": {"about": "The cells are the host's r²SCAN ones. The atoms are those within 4.5 Å of the guest, in Å from it, as r²SCAN relaxed them. The saddle needn't lie beside the lowest form.", "space_group": "Fm-3m (225)", "conventional_cell_ang": [[3.992, 0.0, 0.0], [0.0, 3.992, 0.0], [0.0, 0.0, 3.992]], "supercell_ang": [[0.0, 0.0, 11.975], [11.975, 0.0, 0.0], [0.0, 11.975, 0.0]], "lowest_form": ["O 0.00 0.00 0.00", "Al -1.08 -1.08 -1.08", "Al -1.08 1.08 1.08", "Al 1.08 -1.08 1.08", "Al 1.08 1.08 -1.08", "Al -1.00 -3.02 1.00", "Al -3.02 -1.00 1.00", "Al -1.00 -1.00 3.02", "Al -3.02 1.00 -1.00", "Al 1.00 -3.02 -1.00", "Al 1.00 1.00 3.02", "Al -1.00 3.02 -1.00", "Al -1.00 1.00 -3.02", "Al 1.00 -1.00 -3.02", "Al 3.02 -1.00 -1.00", "Al 1.00 3.02 1.00", "Al 3.02 1.00 1.00", "Al -3.02 1.01 3.02", "Al -3.02 -3.02 -1.01", "Al 1.01 -3.02 3.02", "Al -3.02 3.02 1.00", "Al -3.02 -1.00 -3.02", "Al -1.00 -3.02 -3.02", "Al 3.02 -3.02 1.00", "Al -1.00 3.02 3.02", "Al 3.02 -1.00 3.02", "Al 1.01 3.02 -3.02", "Al 3.02 1.01 -3.02", "Al 3.02 3.02 -1.01"], "highest_saddle": ["O 0.00 0.00 0.00", "Al 0.00 0.70 1.66", "Al 0.00 -1.66 -0.70", "Al -1.89 0.62 -0.62", "Al 1.89 0.62 -0.62", "Al 0.00 2.77 -0.64", "Al 0.00 0.64 -2.77", "Al -2.09 -1.47 1.47", "Al 2.09 -1.47 1.47", "Al 1.97 2.62 1.37", "Al -1.97 2.62 1.37", "Al 1.97 -1.37 -2.62", "Al -1.97 -1.37 -2.62", "Al 0.00 -1.41 3.39", "Al 0.00 -3.39 1.41", "Al -2.03 0.60 3.40", "Al 2.03 0.60 3.40", "Al -2.03 -3.41 -0.60", "Al 2.03 -3.41 -0.60", "Al 1.98 2.60 -2.60", "Al -1.98 2.60 -2.60", "Al 3.96 0.61 1.37", "Al -3.96 0.61 1.37", "Al 3.96 -1.37 -0.61", "Al -3.96 -1.37 -0.61", "Al 0.00 2.68 3.44", "Al 0.00 -3.44 -2.68"]}, "warnings_in_any_run_including_those_set_aside": {"cutoff_below_recommended": "The cutoff of 420 eV is below the recommended 500 eV."}, "run_times": ["a stretch of the search, which is many r²SCAN relaxations and elastic bands, in our DFT code (109 atoms): 3,453 s on 16 vCPUs (AMD EPYC).", "r²SCAN single point, at the higher cutoff and on the finer mesh, in our DFT code, 2 runs (109 atoms): 329 to 395 s each on 16 vCPUs (AMD EPYC)."]}